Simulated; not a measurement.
{"formula": "Hg2TaF6", "space_group": "Cmmm", "property": "optical response and colour of a metal", "method": {"name": "r²SCAN+rVV10", "program": "dft", "known_error": "In our tests on 21 metals, its reflectance near 633 nm missed the measured one by 4 percentage points in the median, but by 19 to 28 in copper, TiN and AuAl₂, and in an earlier test by 38 in VN."}, "notes": ["The spectrum is that of independent particles, without local fields or spin–orbit coupling. The free electrons' damping isn't calculated, but taken as 0.1 eV. The transitions between bands are smeared by 0.1 eV, and their lifetimes, which would smooth peaks and dips, are left out.", "The lowest plasmon is taken as the first energy at which ε₁ rises through zero with an ε₂ under 2, or under 5 if that zero is sharp. The strongest peak of energy loss can lie far higher."], "caution": "Some of these results are doubtful; see the notes after them.", "structure": {"cell": {"a": 5.319, "b": 9.477, "c": 5.855}, "sites": [["Hg", "4i", 0, 0.2198, 0], ["Ta", "2c", 0.5, 0, 0.5], ["F", "4j", 0, 0.2992, 0.5], ["F", "8o", 0.2505, 0, 0.2659]], "relaxed_in": "r²SCAN+rVV10", "starting_structure": "a guess, made by putting other elements into another crystal's structure, and relaxing or resizing it with learned potentials"}, "values": {"unscreened_plasma_energy_of_free_electrons_eV": 3.4, "least_unscreened_plasma_energy_over_polarisations_eV": 0.27, "polarisation_of_plasmon_and_onset": "along a", "lowest_plasmon_eV": 3.32, "interband_onset_eV": 7.12, "width_of_clear_window_above_plasmon_eV": 3.8, "reflectance_percent": {"450 nm": 36, "550 nm": 37, "633 nm": 38, "650 nm": 38}, "permittivity_at_633_nm": {"ε1": 0.26, "ε2": 0.15}, "interband_ε2": {"0.5 eV": 0.0, "0.75 eV": 0.0, "1 eV": 0.0, "1.25 eV": 0.0, "1.5 eV": 0.0, "2 eV": 0.0, "3 eV": 0.03, "5 eV": 0.6}, "colour_CIELAB": {"L*": 68, "a*": 0, "b*": 2, "C*": 2}, "sunlight_absorbed_by_an_opaque_piece_percent": 64, "daylight_through_a_10_nm_film_percent": 85, "width_of_hyperbolic_range_eV": 2.93, "absorption_of_a_small_sphere_in_water_um2_per_um3": {"400 to 700 nm": 33, "700 to 1350 nm": 0.59}, "mean_interband_ε2_from_800_to_2500_nm": 0.0}, "ground_state": {"method": "r²SCAN+rVV10", "program": "dft", "energy_above_hull_meV_per_atom": 0, "magnetic_order": "none"}, "notes_on_the_results": {"notes": ["A reflectance is a flat surface's at normal incidence, and the colour is that of its mirror reflection in daylight. They and ε are means over polarisations. The film is free-standing, and the sunlight is AM1.5G. The sphere is far smaller than the wavelength, and a value for a range is a mean over photon energy.", "The crystal is so anisotropic that the film is calculated from the whole tensor of ε, and not from its mean. The film's value is the daylight that passes through flat grains which are much wider than the wavelength, averaged over all their orientations, for unpolarised light that falls face on. A single crystal 10 nm thick would pass 59 to 98%, depending on its orientation. A film whose grains are far smaller than its thickness would pass 77%, by Bruggeman's effective medium. We haven't tested either model of the grains against a measured film, and grains of a size between them can give a value outside both.", "The free electrons' plasma energy is 3.40 eV (5.9 along a, 0.3 along b and 0.3 along c). The plasmon is given for light polarised along a, where the crystal conducts best. With the transitions between bands, the lowest plasmon lies at 3.32 eV, where that polarisation's ε₁ rises through zero and ε₂, with the free electrons' part, is 0.21. By axis, the lowest plasmons are: 3.32 eV along a, none under 8 eV (a zero at 0.12 eV is too damped) along b and none under 8 eV (a zero at 0.11 eV is too damped) along c.", "Up to 8 eV, the mean ε₂ of the transitions between bands has local peaks of 1.6 at 5.6 eV and 7.7 at 7.8 eV. For light polarised along a, the ε₂ of the transitions between bands first reaches 1 at 7.12 eV. It stays under 1 from the plasmon up to 7.12 eV, which is a clear window of 3.80 eV.", "At 633 nm, by axis, ε is −6.1 + 0.46i along a, 3.5 + 0.00i along b and 3.4 + 0.00i along c. Depending on the polarisation, it reflects 95% along a, 9% along b and 9% along c, a contrast of 86 points.", "Between 0.5 and 5 eV, a small sphere of it in water absorbs with its most prominent peak at 2.31 eV, where its cross-section for each volume is 281 μm² per μm³ and ε is −3.5 + 0.29i for the polarisation that absorbs most. The sphere's plasmon needs ε₁ near −3.5 and a small ε₂.", "From 0.3 eV, the lowest energy that is looked at, to 3.23 eV the crystal is hyperbolic: ε₁ is negative for one polarisation and positive for another, and in both larger in size than ε₂. The loss matters least at 1.98 eV, where ε is −5.9 + 0.44i along a, 3.5 + 0.00i along b and 3.4 + 0.00i along c. Its upper end is set by the negative ε₁, and just beyond it ε is −0.17 + 0.17i along a.", "Local fields would change ε most for light polarised perpendicular to its chains. Its free electrons move almost only along one direction. Such a metal often opens a gap by a Peierls distortion, which needs a larger cell or less symmetry than the relaxation allows.", "The remaining notes are on the crystal's structure and ground state.", "Learned potentials relaxed some other structures of this formula and put them higher, and DFT didn't calculate them, so one may still be lower."]}, "run_times": {"this_property": ["r²SCAN+rVV10 single point with independent-particle optics (9 atoms, 448 k-points, 224-point k-mesh for the optics, 98 bands, k·p interpolation between the k-points): 92 s on 4 vCPUs (Intel Xeon)."]}}